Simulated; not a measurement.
{"formula": "FeAs2", "space_group": "Pnnm", "property": "spin–orbit splittings at the band edges", "method": {"name": "r²SCAN with spin–orbit coupling", "program": "dft", "known_error": "In our tests on 11 semiconductors with no atom heavier than tellurium, r²SCAN's split-off energies were typically 5% under the measured ones (in Carrier and Wei, arXiv:cond-mat/0403409), while its gaps are usually too narrow, and its spin splittings have had only one test against measurement (Sakano et al., arXiv:1205.3005)."}, "notes": ["The bands, and so the gap, were made self-consistent with spin–orbit coupling, with no atom moved.", "The crystal has an inversion, which with time reversal keeps every level twofold, so no band's spins are split.", "Coordinates of k are in the reciprocal axes of the conventional cell."], "structure": {"cell": {"a": 5.25, "b": 5.966, "c": 2.873}, "sites": [["Fe", "2a", 0, 0, 0], ["As", "4g", 0.1787, 0.363, 0]], "relaxed_in": "r²SCAN", "starting_structure": "a measured one from the Crystallography Open Database"}, "values": {"r²SCAN_gap_without_the_coupling_eV": 0.51, "r²SCAN_gap_with_the_coupling_eV": 0.49, "valence_top_at": "near k = (0, 0.5, 0.19)", "conduction_bottom_at": "near k = (0, 0, 0.27)", "valence_spin_splitting_meV": 0, "valence_spin_splitting_coefficient_α_eV_Å": 0, "conduction_spin_splitting_meV": 0, "conduction_spin_splitting_coefficient_α_eV_Å": 0}, "measured": ["The measured band gap is 0.2 eV, above 200 K, from thermally activated resistivity, on a single crystal, taken here to be of the form with space group Pnnm (Sun et al., arXiv:0910.0784, 2009).", "A measured gap includes the effects of vibrations and of spin–orbit coupling, which usually narrow it, and an optical one is lower again by the exciton's binding. Where the gap is indirect, a value that isn't said to be direct or indirect may be the lowest direct gap.", "Measured: band gap 0.2 eV (marcasite, single crystal, electrical resistivity).", "Measured: band gap 0.2 eV (marcasite/loellingite type, 300 to 550 K, thermal gap, from slope Eg/2kT, resistivity vs temperature).", "Measured: band gap 0.2 eV (marcasite)."], "ground_state": {"method": "r²SCAN", "program": "dft", "energy_above_hull_meV_per_atom": 0, "magnetic_order": "none"}, "notes_on_the_results": {"notes": ["Without the coupling, neither edge is a threefold level that lies clear of the other bands, so no split-off energy is given.", "The remaining notes are on the crystal's structure and ground state.", "At its size, the gap in r²SCAN is typically 20 to 40% too narrow, by our tests, and can be under half the real one."]}, "run_times": {"this_property": ["r²SCAN+SOC single point with band energies (6 atoms, 168 k-points, with a search for the band edges): 45 s on 16 vCPUs (AMD EPYC)."]}}